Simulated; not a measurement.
{"formula": "C4H10N4O2", "space_group": "P-1", "property": "electric field gradients and quadrupole couplings", "method": {"name": "r²SCAN+rVV10", "program": "dft", "known_error": "In our tests on 74 crystals, 83 quadrupole couplings of various elements lay typically 10% from the measured ones, and within 25% four times in five, though small ones can be far off."}, "notes": ["The gradients are for atoms at rest. Vzz is the tensor's principal value of largest size. A coupling is the size of eQVzz/h, for the isotope's tabulated quadrupole moment Q (Stone, IAEA, INDC(NDS)-0833, 2021). A site's number counts its element's sites in the structure's order.", "Our tests had no ²H, and no ¹⁴N in a molecule. Where water or a CH₃, NH₃ or NH₄ group turns, a measured coupling is an average, and can be far smaller.", "The remaining notes are on the crystal's structure and ground state.", "In a crystal of molecules, the gap in r²SCAN+rVV10 was typically 35 to 45% narrower than by G₀W₀ in our tests."], "caution": "Some of these results are doubtful; see the notes after them.", "values": {"sites": {"C1": {"Vzz_1e21_V_per_m2": 2.8, "asymmetry": 0.37}, "C2": {"Vzz_1e21_V_per_m2": 2.82, "asymmetry": 0.34}, "C3": {"Vzz_1e21_V_per_m2": 2.79, "asymmetry": 0.18}, "C4": {"Vzz_1e21_V_per_m2": 2.96, "asymmetry": 0.06}, "H1": {"Vzz_1e21_V_per_m2": 2.64, "asymmetry": 0.05, "isotope": "2H", "quadrupole_coupling_size_MHz": 0.182, "highest_NQR_line_MHz": 0.139}, "H2": {"Vzz_1e21_V_per_m2": 3.58, "asymmetry": 0.17, "isotope": "2H", "quadrupole_coupling_size_MHz": 0.248, "highest_NQR_line_MHz": 0.196}, "H3": {"Vzz_1e21_V_per_m2": 2.76, "asymmetry": 0.04, "isotope": "2H", "quadrupole_coupling_size_MHz": 0.191, "highest_NQR_line_MHz": 0.145}, "H4": {"Vzz_1e21_V_per_m2": 3.14, "asymmetry": 0.19, "isotope": "2H", "quadrupole_coupling_size_MHz": 0.217, "highest_NQR_line_MHz": 0.173}, "H5": {"Vzz_1e21_V_per_m2": 2.63, "asymmetry": 0.05, "isotope": "2H", "quadrupole_coupling_size_MHz": 0.182, "highest_NQR_line_MHz": 0.139}, "H6": {"Vzz_1e21_V_per_m2": 3.35, "asymmetry": 0.16, "isotope": "2H", "quadrupole_coupling_size_MHz": 0.231, "highest_NQR_line_MHz": 0.183}, "H7": {"Vzz_1e21_V_per_m2": 2.74, "asymmetry": 0.04, "isotope": "2H", "quadrupole_coupling_size_MHz": 0.189, "highest_NQR_line_MHz": 0.144}, "H8": {"Vzz_1e21_V_per_m2": 3.1, "asymmetry": 0.2, "isotope": "2H", "quadrupole_coupling_size_MHz": 0.214, "highest_NQR_line_MHz": 0.171}, "H9": {"Vzz_1e21_V_per_m2": 3.41, "asymmetry": 0.18, "isotope": "2H", "quadrupole_coupling_size_MHz": 0.236, "highest_NQR_line_MHz": 0.187}, "H10": {"Vzz_1e21_V_per_m2": 2.99, "asymmetry": 0.2, "isotope": "2H", "quadrupole_coupling_size_MHz": 0.207, "highest_NQR_line_MHz": 0.166}, "O1": {"Vzz_1e21_V_per_m2": 12.3, "asymmetry": 0.94, "isotope": "17O", "quadrupole_coupling_size_MHz": 7.59, "highest_NQR_line_MHz": 2.03}, "O2": {"Vzz_1e21_V_per_m2": -11.8, "asymmetry": 1.0, "isotope": "17O", "quadrupole_coupling_size_MHz": 7.32, "highest_NQR_line_MHz": 1.94}, "N1": {"Vzz_1e21_V_per_m2": -8.85, "asymmetry": 0.27, "Vzz_axis": "at 82° to the line to its nearest atom, an H", "isotope": "14N", "quadrupole_coupling_size_MHz": 4.37, "highest_NQR_line_MHz": 3.58}, "N2": {"Vzz_1e21_V_per_m2": -8.32, "asymmetry": 0.22, "Vzz_axis": "at 84° to the line to its nearest atom, an H", "isotope": "14N", "quadrupole_coupling_size_MHz": 4.11, "highest_NQR_line_MHz": 3.31}, "N3": {"Vzz_1e21_V_per_m2": -8.7, "asymmetry": 0.3, "Vzz_axis": "at 79° to the line to its nearest atom, an H", "isotope": "14N", "quadrupole_coupling_size_MHz": 4.3, "highest_NQR_line_MHz": 3.54}, "N4": {"Vzz_1e21_V_per_m2": -7.46, "asymmetry": 0.33, "Vzz_axis": "at 86° to the line to its nearest atom, an H", "isotope": "14N", "quadrupole_coupling_size_MHz": 3.69, "highest_NQR_line_MHz": 3.06}}}, "structure": {"cell": {"a": 5.022, "b": 7.807, "c": 8.816, "alpha": 82.93, "beta": 78.18, "gamma": 72.65}, "sites": [["C", "2i", 0.0936, 0.1179, 0.1224], ["C", "2i", 0.1751, 0.2111, 0.9623], ["C", "2i", 0.3155, 0.3315, 0.1494], ["C", "2i", 0.3408, 0.2614, 0.576], ["H", "2i", 0.0126, 0.6968, 0.0778], ["H", "2i", 0.032, 0.4821, 0.6469], ["H", "2i", 0.1291, 0.8801, 0.8538], ["H", "2i", 0.1432, 0.1986, 0.3424], ["H", "2i", 0.2237, 0.9782, 0.1333], ["H", "2i", 0.2343, 0.7615, 0.4261], ["H", "2i", 0.2838, 0.1155, 0.8738], ["H", "2i", 0.3101, 0.9442, 0.4846], ["H", "2i", 0.3694, 0.4941, 0.6543], ["H", "2i", 0.4277, 0.4031, 0.9172], ["O", "2i", 0.1707, 0.1817, 0.5514], ["O", "2i", 0.4065, 0.4325, 0.2117], ["N", "2i", 0.1487, 0.229, 0.2263], ["N", "2i", 0.2445, 0.4319, 0.6189], ["N", "2i", 0.362, 0.3087, -0.0054], ["N", "2i", 0.3811, 0.8213, 0.4393]], "relaxed_in": "r²SCAN+rVV10", "starting_structure": "a measured one from the Crystallography Open Database"}, "ground_state": {"method": "r²SCAN+rVV10", "program": "dft", "energy_above_hull_meV_per_atom": 67, "magnetic_order": "none"}, "notes_on_the_results": {"notes": ["By Löwdin's projections, N1's p orbital along the axis of Vzz holds 1.66 electrons, and the two across it 1.23 each on average; N2's p orbital along the axis of Vzz holds 1.70 electrons, and the two across it 1.28 each on average; N3's p orbital along the axis of Vzz holds 1.66 electrons, and the two across it 1.22 each on average. These counts move charge from anions to cations, so they compare only between sites with like neighbours, and to about 0.03 electron. In our tests such counts followed large changes of a gradient, but not always those of about 10%.", "Where the asymmetry is near 1, Vzz's sign and axis say little.", "The remaining notes are on the crystal's structure and ground state.", "Its volume ends 8% smaller than in the measured structure from which it began. The calculation leaves out thermal and zero-point expansion."]}, "run_times": {"this_property": ["r²SCAN+rVV10 single point with electric field gradients (40 atoms, 140 k-points): 9 s on 16 vCPUs (AMD EPYC).", "r²SCAN+rVV10 single point (40 atoms, 140 k-points): 13 s on 16 vCPUs (AMD EPYC).", "Together these used 5.9 vCPU-minutes."]}}